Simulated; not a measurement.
{"series": "Exchange of hydroxide, oxide or water for HF, to give Zr(IV) with 2 × fluoride, at a net charge of q", "what_changes": "the net charge q, by protons", "about": "These values are gathered from the members' own records, and the series may have further members that aren't given here. A pair of members is compared in the methods that have both. The methods disagree on it if two put it in opposite orders, each by more than any stated margin, and it's otherwise too close to tell if one is within that margin. Signs are counted likewise. A percentage is null where the mean size is within the margin. Agreement between methods doesn't show that they're right.", "quantities": [{"quantity": "log₁₀ K of exchange, with 12 outer waters", "methods_and_checks": ["Single points in def2-TZVPD and SMD water, with any CCSD(T) in a local approximation (DLPNO) and near its basis limit, on B3LYP-D4's structures and vibrations of the lowest forms that a learned potential proposed, at 25 °C. Any CCSD(T) has ωB97M-V's outer waters. All methods share their arrangements, which scatter by about 6 kJ/mol a solute, so small differences between members may be chance. We found too few measured constants of this sort to check it. As a rough guide, this is the check of our binding constants. Against 553 binding constants that were measured, or follow from measured constants, ωB97M-V's values with 12 outer waters were 2.5 powers of ten off on average (50% of their mean size), with a mean error of +1.8."], "members": [{"member": "q = +2", "note": "[ZrF(OH)(H₂O)₆]²⁺ + HF ⇌ [ZrF₂(H₂O)₆]²⁺ + H₂O.", "ωB97M-V": 8.6, "PBE0-D3(BJ)": 7.7, "r²SCAN-D4": 6.8, "CCSD(T)": 8.2}, {"member": "q = 0", "note": "[ZrF(OH)₃(H₂O)₂] + HF ⇌ [ZrF₂(OH)₂(H₂O)₂] + H₂O.", "ωB97M-V": 9.2, "PBE0-D3(BJ)": 8.6, "r²SCAN-D4": 7.5, "CCSD(T)": 8.9}], "agreement": {"margin": 0.5, "all methods": {"on_each_member's_sign": {"agree": 2, "disagree": 0}, "on_each_pair's_order": {"agree": 1, "disagree": 0}}, "PBE0-D3(BJ) against ωB97M-V": {"on_each_member's_sign": {"agree": 2, "disagree": 0}, "on_each_pair's_order": {"agree": 1, "disagree": 0}, "mean_difference": -0.75, "mean_absolute_difference_as_percent_of_the_mean_size": 8.4, "mean_absolute_difference_in_changes_between_members_as_percent_of_their_mean_size": 50.0}, "r²SCAN-D4 against ωB97M-V": {"on_each_member's_sign": {"agree": 2, "disagree": 0}, "on_each_pair's_order": {"agree": 1, "disagree": 0}, "mean_difference": -1.75, "mean_absolute_difference_as_percent_of_the_mean_size": 19.7, "mean_absolute_difference_in_changes_between_members_as_percent_of_their_mean_size": 16.7}, "CCSD(T) against ωB97M-V": {"on_each_member's_sign": {"agree": 2, "disagree": 0}, "on_each_pair's_order": {"agree": 1, "disagree": 0}, "mean_difference": -0.35, "mean_absolute_difference_as_percent_of_the_mean_size": 3.9, "mean_absolute_difference_in_changes_between_members_as_percent_of_their_mean_size": 16.7}}}, {"quantity": "log₁₀ K of exchange, with no outer waters", "methods_and_checks": ["Single points in def2-TZVPD and SMD water, with any CCSD(T) in a local approximation (DLPNO) and near its basis limit, on B3LYP-D4's structures and vibrations of the lowest forms that a learned potential proposed, at 25 °C. Each species' form was chosen by ωB97M-V, allowing for outer waters, and so needn't be its lowest without them, or in another method. We found too few measured constants of this sort to check it. As a rough guide, this is the check of our binding constants. Against 553 binding constants that were measured, or follow from measured constants, ωB97M-V's values with no outer waters were 9.3 powers of ten off on average (185% of their mean size), with a mean error of +9.3."], "members": [{"member": "q = +2", "note": "[ZrF(OH)(H₂O)₆]²⁺ + HF ⇌ [ZrF₂(H₂O)₆]²⁺ + H₂O.", "ωB97M-V": 9.5, "PBE0-D3(BJ)": 9.2, "r²SCAN-D4": 9.8, "LC-ωPBE-D3(BJ)": 10.0, "CCSD(T)": 9.1}, {"member": "q = 0", "note": "[ZrF(OH)₃(H₂O)₂] + HF ⇌ [ZrF₂(OH)₂(H₂O)₂] + H₂O.", "ωB97M-V": 11.4, "PBE0-D3(BJ)": 11.1, "r²SCAN-D4": 11.5, "LC-ωPBE-D3(BJ)": 11.9, "CCSD(T)": 11.1}], "agreement": {"margin": 0.5, "all methods": {"on_each_member's_sign": {"agree": 2, "disagree": 0}, "on_each_pair's_order": {"agree": 1, "disagree": 0}}, "PBE0-D3(BJ) against ωB97M-V": {"on_each_member's_sign": {"agree": 2, "disagree": 0}, "on_each_pair's_order": {"agree": 1, "disagree": 0}, "mean_difference": -0.3, "mean_absolute_difference_as_percent_of_the_mean_size": 2.9, "mean_absolute_difference_in_changes_between_members_as_percent_of_their_mean_size": 0.0}, "r²SCAN-D4 against ωB97M-V": {"on_each_member's_sign": {"agree": 2, "disagree": 0}, "on_each_pair's_order": {"agree": 1, "disagree": 0}, "mean_difference": 0.2, "mean_absolute_difference_as_percent_of_the_mean_size": 1.9, "mean_absolute_difference_in_changes_between_members_as_percent_of_their_mean_size": 10.5}, "LC-ωPBE-D3(BJ) against ωB97M-V": {"on_each_member's_sign": {"agree": 2, "disagree": 0}, "on_each_pair's_order": {"agree": 1, "disagree": 0}, "mean_difference": 0.5, "mean_absolute_difference_as_percent_of_the_mean_size": 4.8, "mean_absolute_difference_in_changes_between_members_as_percent_of_their_mean_size": 0.0}, "CCSD(T) against ωB97M-V": {"on_each_member's_sign": {"agree": 2, "disagree": 0}, "on_each_pair's_order": {"agree": 1, "disagree": 0}, "mean_difference": -0.35, "mean_absolute_difference_as_percent_of_the_mean_size": 3.3, "mean_absolute_difference_in_changes_between_members_as_percent_of_their_mean_size": 5.3}}}, {"quantity": "the product's shortest bond from the centre to that ligand, in Å", "methods_and_checks": ["B3LYP-D4 in C-PCM water, with no outer waters. Each species' form was chosen by ωB97M-V, allowing for outer waters, and so needn't be its lowest without them, or in another method."], "members": [{"member": "q = +2", "note": "In [ZrF₂(H₂O)₆]²⁺.", "B3LYP-D4": 1.966}, {"member": "q = 0", "note": "In [ZrF₂(OH)₂(H₂O)₂].", "B3LYP-D4": 2.008}]}]}